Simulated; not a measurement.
{"step": "WOF2* → WOF* + F*", "face": "W(110)", "about": "Part of a network of reactions for the thermal atomic layer deposition of W on itself. The slab was cut from the crystal at rev-vdW-DF2's lattice (a = 3.172 Å), and is 6.7 Å thick, with its lowest 50% of atoms held. In rev-vdW-DF2's tests of this slab with Cl, CO and an adatom, a finer k-mesh than the energies' moved an energy of adsorption by up to 0.04 eV (2.1%), a wider cell (where the site was the same) by 0.010 eV (0.5%), and more held layers by 0.02 eV (0.8%), where the percentages are of those energies' mean size.", "method": "Plane-wave PAW DFT in our DFT code. rev-vdW-DF2 made the structures and vibrations, from starts that learned potentials proposed, and r²SCAN+rVV10, optB88-vdW and RPBE are single points on those structures. optB88-vdW is close kin to rev-vdW-DF2, so their agreement shows little, and RPBE has no dispersion, so it binds large fragments too weakly. A star marks what is adsorbed. Each fragment is alone in its cell on a clean face, where a film that grows is crowded and rough. Energies are electronic, with no zero-point energy unless they say so. The slab is W64, with its lowest 32 atoms held, in a cell of 1.14 nm² by 25 Å, with a dipole correction. Its k-mesh is 3×3 for structures and 3×3 for energies, which are extrapolated from a Gaussian smearing of 0.2 eV. Each energy had a search for lower electronic states. rev-vdW-DF2's also tested for a magnet, and the other methods have spin only where it found one. Wavenumbers are with the slab held still, so by the reduced mass the stretch of a bond to one of its atoms is too low, by up to about half where that atom is much the lighter. Reactants and products are each at their lowest found, and apart, from runs that aren't among those timed here. Free molecules and solids were relaxed in rev-vdW-DF2 too, in cells and meshes of their own, and each method has one cutoff for them and the slab. Atoms count as bonded within 1.22 times the sum of their covalent radii plus 0.1 Å, and hollows of different stacking aren't told apart.", "search": "The learned potential PET-MAD began 18 scans and 40 guesses with the bonds half made, and refined the lowest, which it also tried at 24 other places. Another learned potential climbed from 32 copies of the lowest tops. DFT tried 5 of the lowest paths, and a lower one may exist. Moves between sites and conformers are taken to be faster than the step. One calculator jumped between all these structures, which is the likely cause of any warning on its trajectory's energy.", "known_errors": ["Against 15 barriers of small molecules on Ru, Rh, Ir and NiAl, derived from measurements (three are those of functionals that match molecular beams, one of them RPBE), the mean absolute error was 0.41 eV (46% of the mean size) in rev-vdW-DF2, 0.50 (55%) in r²SCAN+rVV10, 0.35 (39%) in optB88-vdW and 0.16 (18%) in RPBE. On average rev-vdW-DF2 put the 7 from the gas 0.56 eV (77%) too low, the 5 splittings on the surface 0.29 eV (31%) too low and the 3 recombinations 0.28 eV (22%) too high. In rev-vdW-DF2, 29 differences between them of over 0.2 eV (0.87 on average) were 58% off, and 86% had the right sign. So rev-vdW-DF2 missed our pass mark (0.2 eV and 25%, with differences under 50% off and 85% right in sign). RPBE met it. Trends between faces are barely tested. No measured case had a halogen, a precursor or a large ligand, or was on Mo or a silicide.", "In all 26 whole reactions that were checked against tabulated enthalpies (of metal halides, carbonyls and RuO₄), all four methods put the way from the gaseous precursor to the film too far uphill, by a mean 1.6 to 1.9 eV a molecule (47% to 57% of the mean size). Their spread doesn't show this error, and how it's shared among the steps is unknown.", "A random 162 steps were searched again on PET-MAD alone, about three times as hard and from another seed. In rev-vdW-DF2 its top was over 0.1 eV lower (about 14% of a typical barrier) in 24, and that much higher in 11. Only 10 of the lower ones were converged saddles that lead to the products, and those were at most 0.5 eV lower.", "As a test of the program alone, VASP made r²SCAN+rVV10 single points on the same structures for 1099 steps of smaller fragments without spin. Its barriers differed from our DFT code's by a mean 0.004 eV (0.6% of their mean size), and by at most 0.03."], "outcome": "The top is a saddle that was converged on DFT's forces, with a negative curvature along its mode. DFT relaxations from its two sides gave the structures before and after it. Those could stop at 0.05 eV/Å, so either may be a shelf and no true minimum.", "top_above_the_reactants_eV": {"rev-vdW-DF2": 0.16, "r²SCAN+rVV10": 0.19, "optB88-vdW": 0.16, "RPBE": 0.1, "range": "0.09 eV, 59% of their mean size (0.03 eV without RPBE)"}, "top_above_the_free_molecule_eV": {"rev-vdW-DF2": -4.48, "r²SCAN+rVV10": -4.88, "optB88-vdW": -4.45, "RPBE": -3.51, "range": "1.37 eV, 32% of their mean size (0.43 eV without RPBE)", "signs": "agree"}, "reaction_energy_eV": {"rev-vdW-DF2": -0.29, "r²SCAN+rVV10": -0.29, "optB88-vdW": -0.29, "RPBE": -0.27, "range": "0.02 eV, 7% of their mean size (0.00 eV without RPBE)", "signs": "agree"}, "rates": {"about": "By transition-state theory, at kT/h over the highest in free energy of the top and the two sides, with no tunnelling, diffusion or count of equivalent paths. Where two fragments meet, a constant is per site, and is to be multiplied by both coverages. The adsorbate's atoms vibrate harmonically on a rigid slab, with imaginary modes and those under 50 cm⁻¹ raised to that, which understates the entropy of what is loosely bound.", "°C": [200, 300, 400], "forward": {"rev-vdW-DF2_zero_point_change_to_the_top_eV": -0.01, "rev-vdW-DF2_prefactor_over_the_top_at_300_°C_per_s": "5.3e+12", "log10_rate_constant_per_s": {"rev-vdW-DF2": [11.0, 11.3, 11.6], "r²SCAN+rVV10": [10.7, 11.1, 11.3], "optB88-vdW": [11.0, 11.4, 11.6], "RPBE": [11.7, 11.9, 12.0], "range": [1.0, 0.8, 0.7], "range_without_RPBE": [0.3, 0.3, 0.3]}}, "backward": {"rev-vdW-DF2_zero_point_change_to_the_top_eV": 0.0, "rev-vdW-DF2_prefactor_over_the_top_at_300_°C_per_s": "3.3e+12", "log10_rate_constant_per_s": {"rev-vdW-DF2": [7.7, 8.5, 9.1], "r²SCAN+rVV10": [7.3, 8.2, 8.9], "optB88-vdW": [7.7, 8.5, 9.1], "RPBE": [8.5, 9.2, 9.7], "range": [1.2, 1.0, 0.8], "range_without_RPBE": [0.4, 0.3, 0.2]}}, "from_the_gas": {"about": "Of an ideal gas that is trapped at every collision, and then either leaves or takes this step, on 15 sites a nm².", "collisions_per_site_and_s_at_10_Pa": [5200.0, 4800.0, 4400.0], "log10_chance_per_collision": {"rev-vdW-DF2": [0.0, 0.0, 0.0], "r²SCAN+rVV10": [0.0, 0.0, 0.0], "optB88-vdW": [0.0, 0.0, 0.0], "RPBE": [0.0, 0.0, 0.0], "range": [0.0, 0.0, 0.0], "range_without_RPBE": [0.0, 0.0, 0.0]}}}, "in_rev-vdW-DF2": {"apart": {"WOF2*": "W to 4 W; F to 1 W; O to 1 W", "WOF*": "W to 4 W; O to 1 W", "F*": "F to 2 W"}, "along_the_path": {"before": {"eV_against_the_top_on_the_structures_mesh": -0.16, "parting_W1–F3_Å": 2.12, "bonded": "W to 4 W; F to 1 W; O to 1 W"}, "top": {"eV_against_the_top_on_the_structures_mesh": 0.0, "parting_W1–F3_Å": 2.78, "bonded": "W to 4 W; F to 1 W; O to 1 W"}, "after": {"eV_against_the_top_on_the_structures_mesh": -0.34, "parting_W1–F3_Å": 3.89, "bonded": "W to 4 W; F to 3 W; O to 1 W"}}, "at_the_top": {"bonds_to_the_slab_Å": {"W1–W(s)": [2.61, 2.65, 2.84, 3.08], "F3–W(s)": [1.94], "O4–W(s)": [2.03]}, "own_bonds_Å": {"W1–F2": 1.88, "W1–O4": 1.81}, "bader_charge_e": -1.06, "bader_charges_e": {"W1": 1.22, "F2": -0.62, "F3": -0.67, "O4": -0.98}, "work_function_eV": {"clean": 5.02, "with_it": 5.5}, "d_band_centre_of_the_bonded_atoms_when_clean_eV": 0.0, "largest_move_of_a_slab_atom_Å": 0.19, "wavenumbers_cm-1": "79i 34 93 113 133 152 188 227 438 517 627 723", "structure_Å": "W1 0.00 0.00 2.09; F2 -0.55 0.57 3.80; F3 -2.30 1.56 2.10; O4 1.46 -1.07 2.17; W(s) -1.12 -1.22 0.03; W(s) -2.00 1.38 0.19; W(s) 1.69 -1.23 0.16; W(s) 0.74 1.42 0.03"}}, "notes": ["No barrier was sought between the gas and its adsorbed state."], "run_times": ["a search for a fragment's poses with the learned potential PET-MAD (68 atoms): 307 s on 16 vCPUs (AMD EPYC).", "a search for a step's saddles with the learned potential PET-MAD (68 atoms): 1,001 s on 16 vCPUs (AMD EPYC).", "rev-vdW-DF2 search for a saddle and its ends in our DFT code, with the learned potential PET-MAD choosing the steps, 2 runs (68 atoms): 1,233 to 16,137 s each on 16 vCPUs (AMD EPYC, Intel Xeon).", "rev-vdW-DF2 relaxation of a slab in our DFT code (64 atoms): 78 s on 16 vCPUs (Intel Xeon).", "rev-vdW-DF2 single point on a slab in our DFT code, with a search for lower electronic states, 3 runs (64 to 68 atoms): 122 to 898 s each on 16 vCPUs (AMD EPYC, Intel Xeon).", "r²SCAN+rVV10 single point on a slab in our DFT code, with a search for lower electronic states, 2 runs (64 to 68 atoms): 151 to 356 s each on 16 vCPUs (AMD EPYC, Intel Xeon).", "optB88-vdW single point on a slab in our DFT code, with a search for lower electronic states, 2 runs (64 to 68 atoms): 45 to 163 s each on 16 vCPUs (AMD EPYC, Intel Xeon).", "RPBE single point on a slab in our DFT code, with a search for lower electronic states, 2 runs (64 to 68 atoms): 29 to 46 s each on 16 vCPUs (AMD EPYC).", "searches for saddles and their ends with a learned potential, and not DFT (68 atoms): 7 s on one shared H100.", "rev-vdW-DF2 force constants of an adsorbate by finite differences in our DFT code (68 atoms): 707 s on 16 vCPUs (AMD EPYC)."]}